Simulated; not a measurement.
{"material": "amorphous SiO₂/largely crystalline HfO₂ with an oxide layer of 75% Lu and 25% Be", "family": "dipole layers between amorphous silica and largely crystalline hafnia", "design": {"dopant": "Lu", "codopant": "Be", "share": 25}, "added_cations_1e14_per_cm2": {"Be": 1.81, "Lu": 5.44}, "method": "Learned potentials made this structure. NEP89 quenched the two films, and PET-MAD relaxed them, and then, with every mass set to 25 u, melted the middle of the stack at 5000 K, held it at 3200 K for 4.5 ps, cooled it to 1400 K in 9 ps and then to 100 K, and relaxed it. r²SCAN at 500 eV (PAW, Γ point, dipole correction) then relaxed it for up to 12 steps, towards 0.12 eV/Å. Atoms tagged 0 stayed where the potentials put them, and those tagged 2 moved as one body. The undoped stacks' and crystalline oxides' values were calculated beforehand in the DFT code, with the same PAW files. A threshold shift is the vacuum step of a blank, which is the same stack with a layer of HfO₂, less this stack's.", "check_against_measurements": "This method missed its check: for six elements, differences between mean shifts were 0.32 V off, where 0.25 was allowed and predicting no change gives 0.44. That supports a large change's direction, and not its size. The other quantities are unchecked. No measured shift was compared for Be. No measured shift was compared for Lu.", "limits": "There is no silicon channel, gate metal or fixed charge, and the layer was put at the interface by hand. The potentials have no explicit long-range electrostatics. PET-MAD's energies favour large dipoles more than r²SCAN's do, so it probably exaggerates differences between layers. The slab's free faces can set its gap. The melt's height is fixed by an assumed volume for each oxide, which the added thickness mostly repeats.", "note": "This is one small glass. Its step scatters from glass to glass by 0.6 to 1.2 V, depending on the layer, so only the mean of many is a prediction. A state's shares are as the DFT code divides it among the atoms, and another division would give other shares.", "zero_of_the_shifts": "The blank only adds HfO₂ to HfO₂, which should shift nothing, yet its vacuum step lies 0.26 ± 0.05 V from that of the stack with no layer, for an unknown cause. So the zero of these shifts is unsure by about that much, and those from the blank were mostly more negative than the measured ones. This layer's mean shift is negative from the blank and positive from the stack with no layer, so the calculation doesn't show which way it moves a threshold.", "threshold_shift_of_all_cells_V": {"mean": -0.246, "standard_error": 0.077, "cells": 128, "mean_from_the_stack_with_no_layer": 0.019}, "r2SCAN": {"vacuum_step_hafnia_less_silica_eV": -0.385, "slab_gap_eV": 3.942, "highest_filled_state_shares": {"Si": 0.0, "O": 0.95, "Hf": 0.05, "Lu": 0.0, "Be": 0.0}, "lowest_empty_state_shares": {"Si": 0.12, "O": 0.68, "Hf": 0.03, "Lu": 0.12, "Be": 0.06}, "threshold_shift_V": -1.309, "largest_force_left_eV_per_angstrom": 0.067, "dopants": {"Be": {"effective_coordination_number": 2.81, "oxygen_bond_angstrom": 1.537, "share_of_its_oxygens_on_Si": 0.5, "share_of_its_oxygens_on_Hf": 0.17}, "Lu": {"effective_coordination_number": 4.72, "oxygen_bond_angstrom": 2.154, "share_of_its_oxygens_on_Si": 0.62, "share_of_its_oxygens_on_Hf": 0.58}}, "Si_O_Si_bridges": 38, "oxygens_on_one_Si": 20, "O_O_bonds": 0}, "structure_from_the_learned_potentials": {"cell_angstrom": [10.5, 10.5, 29.0], "elements": "Si O O O O O Si O O O O O Si Si O Si O O O Si O O O Si O Si Si Si O O Si Si O Si Si Si O O O Si Si O Si O O Si O O O O O Si O Si O O O O Si O Si O Si O O O O O O O O O O O O O O O Hf Hf O O O O O Hf Hf Hf Hf O O O O O O O Hf O Hf Hf O Hf O Hf Hf O O O O O Hf O O O O O O Hf O O O Hf O O Hf Hf O Hf O O Hf O Hf Hf O Hf O O O O O O Hf Hf Lu O O Be O Lu O Lu O O Be Lu O O Lu O O O Lu", "tags": "1101111100111111100001001000011101100010000010000010101010100010111001111112221212212121112122112122222122211121121221121211111222122122111222111111111111111111111", "positions_angstrom": [[10.276, 2.299, 11.796], [3.595, 1.326, 13.55], [5.498, 1.942, 7.895], [1.462, 5.82, 13.042], [0.518, 0.998, 12.477], [3.347, 7.076, 10.632], [2.294, 6.484, 9.555], [4.389, 3.778, 14.874], [8.62, 5.064, 6.795], [3.021, 6.167, 8.101], [6.591, 3.431, 18.092], [3.33, 8.208, 15.869], [6.674, 8.445, 11.092], [7.342, 3.405, 12.293], [2.903, 5.432, 16.261], [5.583, 7.112, 19.117], [9.849, 5.552, 11.485], [2.45, 4.68, 5.892], [6.457, 4.384, 8.124], [3.416, 8.642, 6.356], [3.221, 0.674, 7.535], [8.432, 5.914, 9.211], [1.993, 8.897, 7.152], [6.089, 3.212, 7.073], [6.134, 2.375, 12.063], [8.752, 9.887, 7.417], [2.376, 6.126, 6.586], [6.188, 8.374, 7.907], [5.011, 3.895, 6.069], [3.716, 1.6, 9.988], [0.893, 5.082, 11.777], [3.711, 8.08, 11.842], [9.232, 0.253, 6.118], [8.442, 5.792, 10.794], [4.475, 8.236, 14.689], [0.744, 7.982, 7.679], [3.233, 3.182, 7.888], [9.786, 8.64, 7.59], [1.088, 7.541, 9.214], [7.53, 5.58, 7.911], [8.826, 3.444, 6.696], [0.48, 1.343, 7.735], [0.002, 1.269, 6.176], [3.533, 9.895, 5.326], [10.374, 1.89, 10.247], [3.462, 3.5, 6.288], [7.404, 2.807, 6.225], [4.726, 8.61, 7.289], [8.807, 0.345, 8.736], [3.287, 2.171, 5.382], [5.624, 5.293, 16.507], [3.953, 1.818, 8.437], [3.504, 7.617, 13.444], [2.821, 0.724, 5.929], [1.66, 5.217, 10.339], [9.991, 2.781, 5.769], [7.511, 9.5, 12.014], [9.069, 2.975, 8.238], [4.251, 4.501, 16.283], [6.768, 6.92, 7.489], [9.789, 1.638, 8.795], [0.836, 6.633, 6.748], [0.064, 10.132, 13.316], [7.237, 9.408, 7.243], [5.343, 8.068, 11.853], [3.03, 9.483, 11.626], [7.401, 4.66, 11.246], [3.229, 7.18, 5.675], [1.272, 0.677, 5.415], [0.854, 3.458, 12.06], [7.963, 7.321, 11.314], [6.343, 8.59, 9.529], [9.01, 5.416, 19.892], [6.039, 8.647, 19.631], [9.122, 3.409, 18.044], [10.091, 5.376, 23.625], [2.034, 5.382, 23.664], [7.602, 3.634, 21.856], [2.912, 0.064, 15.484], [0.886, 0.126, 23.245], [1.038, 1.633, 19.334], [10.128, 3.625, 21.668], [2.035, 8.875, 23.664], [0.014, 7.523, 15.487], [4.835, 5.388, 23.606], [2.594, 2.015, 18.08], [3.466, 8.88, 22.13], [10.42, 3.622, 19.502], [2.518, 5.424, 18.449], [6.635, 0.15, 18.112], [4.837, 1.887, 23.608], [1.015, 8.96, 19.565], [10.128, 7.128, 21.668], [4.876, 7.132, 21.648], [6.521, 1.302, 14.969], [3.596, 4.95, 20.027], [8.719, 5.383, 22.152], [9.34, 7.456, 17.855], [8.718, 1.883, 22.152], [0.886, 7.128, 23.247], [7.604, 7.135, 21.857], [6.126, 0.136, 23.24], [4.835, 8.885, 23.604], [2.685, 8.765, 18.297], [0.887, 3.627, 23.247], [2.348, 0.128, 21.846], [4.875, 3.631, 21.651], [0.982, 5.417, 19.819], [1.537, 9.969, 17.004], [1.442, 3.717, 18.08], [6.128, 3.634, 23.239], [8.53, 5.717, 16.09], [6.684, 7.206, 17.864], [7.275, 5.385, 23.669], [3.787, 1.939, 19.799], [2.35, 3.631, 21.849], [10.091, 8.884, 23.624], [10.338, 0.072, 19.622], [7.98, 9.038, 16.186], [2.037, 1.877, 23.664], [10.218, 8.939, 12.301], [6.128, 7.135, 23.236], [3.984, 3.686, 17.733], [2.604, 1.842, 16.106], [7.718, 8.91, 18.22], [5.303, 2.321, 13.92], [3.551, 9.278, 20.009], [3.467, 1.88, 22.132], [7.278, 1.887, 23.674], [7.6, 0.137, 21.858], [5.19, 3.646, 19.585], [7.275, 8.886, 23.67], [3.466, 5.382, 22.132], [5.084, 0.119, 19.523], [2.347, 7.13, 21.845], [8.718, 8.886, 22.151], [8.921, 8.886, 19.982], [4.749, 9.827, 14.646], [9.039, 1.824, 20.065], [4.874, 0.133, 21.651], [10.095, 1.877, 23.621], [10.126, 0.124, 21.665], [10.425, 7.134, 19.542], [7.738, 1.854, 18.502], [7.087, 9.886, 14.517], [9.298, 10.414, 14.278], [5.947, 7.612, 14.583], [9.47, 6.855, 16.392], [4.051, 7.116, 18.528], [10.116, 9.542, 16.128], [9.241, 0.141, 17.933], [6.853, 5.732, 14.96], [3.824, 0.092, 17.788], [1.479, 7.099, 18.013], [8.825, 8.633, 11.937], [2.776, 0.98, 11.7], [6.055, 5.604, 19.611], [8.793, 2.633, 12.261], [7.746, 5.233, 18.093], [6.293, 1.839, 19.958], [6.98, 4.013, 13.744], [1.329, 9.893, 14.322], [1.843, 6.736, 14.884]]}, "structure_after_r2SCAN": {"cell_angstrom": [10.5, 10.5, 29.0], "elements": "Si O O O O O Si O O O O O Si Si O Si O O O Si O O O Si O Si Si Si O O Si Si O Si Si Si O O O Si Si O Si O O Si O O O O O Si O Si O O O O Si O Si O Si O O O O O O O O O O O O O O O Hf Hf O O O O O Hf Hf Hf Hf O O O O O O O Hf O Hf Hf O Hf O Hf Hf O O O O O Hf O O O O O O Hf O O O Hf O O Hf Hf O Hf O O Hf O Hf Hf O Hf O O O O O O Hf Hf Lu O O Be O Lu O Lu O O Be Lu O O Lu O O O Lu", "tags": "1101111100111111100001001000011101100010000010000010101010100010111001111112221212212121112122112122222122211121121221121211111222122122111222111111111111111111111", "positions_angstrom": [[10.24, 2.283, 11.795], [3.589, 1.23, 13.438], [5.498, 1.942, 7.895], [1.464, 5.806, 12.98], [0.448, 0.981, 12.497], [3.326, 7.001, 10.634], [2.269, 6.452, 9.548], [4.283, 3.62, 14.796], [8.62, 5.064, 6.795], [3.021, 6.167, 8.101], [6.517, 3.29, 18.016], [3.297, 8.082, 15.841], [6.637, 8.432, 11.083], [7.287, 3.389, 12.21], [2.811, 5.286, 16.192], [5.517, 6.976, 19.016], [9.818, 5.533, 11.477], [2.45, 4.68, 5.892], [6.457, 4.384, 8.124], [3.416, 8.642, 6.356], [3.221, 0.674, 7.535], [8.436, 5.923, 9.201], [1.993, 8.897, 7.152], [6.089, 3.212, 7.073], [6.102, 2.353, 11.926], [8.752, 9.887, 7.417], [2.376, 6.126, 6.586], [6.188, 8.374, 7.907], [5.011, 3.895, 6.069], [3.718, 1.583, 9.98], [0.864, 5.052, 11.744], [3.667, 8.041, 11.819], [9.232, 0.253, 6.118], [8.419, 5.79, 10.784], [4.432, 8.165, 14.661], [0.744, 7.982, 7.679], [3.233, 3.182, 7.888], [9.786, 8.64, 7.59], [1.084, 7.534, 9.21], [7.53, 5.58, 7.911], [8.826, 3.444, 6.696], [0.48, 1.343, 7.735], [0.002, 1.269, 6.176], [3.533, 9.895, 5.326], [10.388, 1.87, 10.243], [3.462, 3.5, 6.288], [7.404, 2.807, 6.225], [4.726, 8.61, 7.289], [8.807, 0.345, 8.736], [3.287, 2.171, 5.382], [5.518, 5.177, 16.401], [3.953, 1.818, 8.437], [3.463, 7.575, 13.408], [2.821, 0.724, 5.929], [1.602, 5.175, 10.287], [9.991, 2.781, 5.769], [7.477, 9.499, 11.979], [9.069, 2.975, 8.238], [4.159, 4.357, 16.198], [6.768, 6.92, 7.489], [9.789, 1.638, 8.795], [0.836, 6.633, 6.748], [0.024, 10.071, 13.279], [7.237, 9.408, 7.243], [5.3, 8.061, 11.824], [2.97, 9.428, 11.555], [7.357, 4.667, 11.194], [3.229, 7.18, 5.675], [1.272, 0.677, 5.415], [0.823, 3.437, 12.053], [7.926, 7.31, 11.308], [6.323, 8.587, 9.52], [8.949, 5.287, 19.802], [5.969, 8.508, 19.536], [9.065, 3.261, 17.975], [10.026, 5.238, 23.551], [1.969, 5.244, 23.59], [7.537, 3.496, 21.782], [2.853, -0.028, 15.474], [0.821, -0.012, 23.171], [0.972, 1.489, 19.267], [10.063, 3.488, 21.593], [1.97, 8.738, 23.59], [-0.078, 7.402, 15.387], [4.77, 5.25, 23.532], [2.51, 1.887, 18.018], [3.401, 8.743, 22.056], [10.352, 3.491, 19.434], [2.45, 5.293, 18.384], [6.553, 0.02, 18.042], [4.772, 1.749, 23.534], [0.948, 8.824, 19.497], [10.063, 6.99, 21.594], [4.812, 6.995, 21.573], [6.487, 1.243, 14.83], [3.531, 4.802, 19.944], [8.654, 5.246, 22.078], [9.296, 7.39, 17.756], [8.653, 1.746, 22.078], [0.821, 6.991, 23.172], [7.539, 6.998, 21.782], [6.062, -0.002, 23.165], [4.77, 8.747, 23.53], [2.611, 8.63, 18.225], [0.822, 3.49, 23.172], [2.283, -0.01, 21.772], [4.81, 3.493, 21.577], [0.919, 5.3, 19.746], [1.462, 9.833, 16.941], [1.374, 3.584, 18.028], [6.063, 3.497, 23.165], [8.48, 5.588, 16.038], [6.626, 7.066, 17.765], [7.21, 5.248, 23.595], [3.722, 1.8, 19.717], [2.285, 3.493, 21.775], [10.026, 8.746, 23.55], [10.269, -0.066, 19.562], [7.892, 8.936, 16.113], [1.972, 1.739, 23.59], [10.191, 8.933, 12.196], [6.063, 6.998, 23.162], [3.918, 3.536, 17.642], [2.471, 1.738, 16.031], [7.638, 8.781, 18.155], [5.267, 2.255, 13.791], [3.487, 9.159, 19.916], [3.402, 1.742, 22.058], [7.213, 1.749, 23.6], [7.535, -0.001, 21.784], [5.119, 3.509, 19.516], [7.21, 8.749, 23.596], [3.401, 5.245, 22.058], [5.009, -0.002, 19.446], [2.282, 6.993, 21.771], [8.653, 8.748, 22.076], [8.848, 8.758, 19.908], [4.696, 9.753, 14.642], [8.98, 1.688, 19.993], [4.81, -0.004, 21.577], [10.03, 1.74, 23.546], [10.061, -0.014, 21.591], [10.359, 7.01, 19.463], [7.666, 1.717, 18.442], [7.02, 9.8, 14.458], [9.242, 10.303, 14.228], [5.908, 7.56, 14.508], [9.411, 6.736, 16.324], [3.983, 6.979, 18.444], [10.032, 9.411, 16.083], [9.166, 0.008, 17.868], [6.795, 5.673, 14.914], [3.752, -0.022, 17.676], [1.411, 6.968, 17.918], [8.79, 8.644, 11.881], [2.678, 0.932, 11.64], [5.986, 5.469, 19.513], [8.751, 2.64, 12.206], [7.681, 5.075, 18.028], [6.236, 1.708, 19.9], [6.891, 3.971, 13.66], [1.287, 9.79, 14.264], [1.796, 6.671, 14.865]]}, "run_times": ["melt and quench of 2 cells with the learned potential PET-MAD, 64 runs (163 atoms): 2,660 to 5,688 s each on 4 vCPUs (AMD EPYC, Intel Xeon).", "r²SCAN relaxation, 128 runs (163 atoms): 134 to 571 s each on 16 vCPUs (AMD EPYC, Intel Xeon).", "HSE06 single point, 4 runs (163 atoms): 427 to 854 s each on 16 vCPUs (AMD EPYC, Intel Xeon)."]}